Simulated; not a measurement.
{"formula": "AgIn2SbTe2", "space_group": "I-4m2", "property": "Seebeck coefficient against doping and temperature", "of": {"carriers": "electrons"}, "method": {"name": "Boltzmann equation at a constant relaxation time, on r²SCAN's bands with spin–orbit coupling and without rVV10", "program": "The DFT code and BoltzTraP2 26.3.1", "known_error": "In our tests on six undoped semimetals at 300 K, it had the wrong sign in four, and missed the measured coefficients by 9 to 177 μV/K. In later tests with the DFT code on ScAs and WSi₂, whose bands overlap by over 1 eV, it had the right signs, and missed their small coefficients by up to 7 μV/K. In our tests on 18 doped crystals with gaps under 1 eV in r²SCAN, it missed 76 measured coefficients by 24 μV/K in the median, and nine in ten by under 100. Our checks add no k-points between the lines that a note describes, so a value can occasionally be off by several times what they show, above all where many bands cross near an edge, as in a supercell."}, "notes": ["The undoped values hang on the gap, and the coefficient above all on the assumption that electrons and holes have the same relaxation time.", "Each mass is that of one parabolic band with as many electrons and the same conductivity or Seebeck coefficient. Those are of the electrons alone, and count the undoped crystal's own among them.", "The values without an axis are for grains of all orientations side by side.", "While one sign of carrier conducts, the coefficient depends on how the relaxation time changes with energy, and not on its length. The second set of values has scattering in proportion to the density of states, which in doped crystals missed measurements by more, nearly always falling short, and sometimes had the wrong sign.", "Doping only moves the Fermi level in the static crystal's bands, which is crude at 10²¹ per cm³. Phonon drag and polarons are left out, and whether the crystal can be so doped or so heated isn't calculated.", "The remaining notes are on the crystal's structure and ground state.", "r²SCAN+rVV10 puts Cu's and Ag's filled d levels too high, so such a compound's gap is typically 0.6 to 1.1 eV too narrow, and can close.", "With spin–orbit coupling a gap in r²SCAN+rVV10 is usually too narrow, so it needn't be nearer the real one than the gap without."], "caution": "Some of these results are doubtful; see the notes after them.", "values": {"net_doping_per_cm3": [1e+18, 1e+19, 1e+20, 1e+21], "seebeck_coefficient_microvolt_per_K": {"300 K": [-91, -45, null, null], "600 K": [-82, -92, null, null], "900 K": [-78, -123, -144, null]}, "seebeck_coefficient_with_scattering_by_density_of_states_microvolt_per_K": {"300 K": [null, 2, null, null], "600 K": [-36, -2, null, null], "900 K": [-34, -14, 40, null]}, "seebeck_coefficient_by_axis_microvolt_per_K": {"a": {"300 K": [-88, -45, null, null], "600 K": [-80, -91, null, null], "900 K": [-76, -123, -149, null]}, "c": {"300 K": [null, -47, null, null], "600 K": [-85, -94, null, null], "900 K": [-83, -122, -131, null]}}, "conductivity_over_relaxation_time_1e18_per_ohm_m_s": {"300 K": [0.56, 2.6, null, null], "600 K": [1.0, 2.5, null, null], "900 K": [2.0, 2.7, 12, null]}, "conductivity_over_relaxation_time_by_axis_1e18_per_ohm_m_s": {"a": {"300 K": [0.61, 2.7, null, null], "600 K": [1.1, 2.6, null, null], "900 K": [2.0, 2.8, 12, null]}, "c": {"300 K": [0.47, 2.4, null, null], "600 K": [0.94, 2.3, null, null], "900 K": [1.8, 2.5, 10, null]}}, "undoped_seebeck_coefficient_microvolt_per_K": {"300 K": null, "600 K": -67, "900 K": -70}, "undoped_seebeck_coefficient_with_scattering_by_density_of_states_microvolt_per_K": {"300 K": null, "600 K": null, "900 K": -36}, "undoped_seebeck_coefficient_by_axis_microvolt_per_K": {"a": {"300 K": -83, "600 K": -66, "900 K": -68}, "c": {"300 K": null, "600 K": -69, "900 K": -75}}, "undoped_conductivity_over_relaxation_time_1e18_per_ohm_m_s": {"300 K": 0.31, "600 K": 0.96, "900 K": 1.9}, "undoped_conductivity_over_relaxation_time_by_axis_1e18_per_ohm_m_s": {"a": {"300 K": 0.33, "600 K": 1.0, "900 K": 2.0}, "c": {"300 K": null, "600 K": 0.86, "900 K": 1.7}}, "undoped_carriers_of_each_sign_per_cm3": {"300 K": 4.4e+17, "600 K": 2.3e+18, "900 K": 6.8e+18}, "fermi_level_above_the_conduction_band_bottom_eV": {"300 K": [0.1, 0.27, null, null], "600 K": [0.12, 0.25, null, null], "900 K": [0.16, 0.23, 0.49, null]}, "conductivity_mass_in_electron_masses": {"300 K": [0.055, 0.11, null, null], "600 K": [0.083, 0.12, null, null], "900 K": [0.12, 0.14, 0.24, null]}, "seebeck_mass_in_electron_masses": {"300 K": [0.037, 0.071, null, null], "600 K": [0.054, 0.079, null, null], "900 K": [0.095, 0.12, 0.41, null]}, "highest_power_factor_over_relaxation_time_1e10_W_per_m_K2_s": {"300 K": 1.4, "600 K": 9.1, "900 K": 25}, "doping_at_that_power_factor_per_cm3": {"300 K": 5e+19, "600 K": 7e+19, "900 K": 1e+20}, "seebeck_coefficient_at_that_power_factor_microvolt_per_K": {"300 K": -42, "600 K": -99, "900 K": -144}, "gap_of_these_bands_eV": 0.01}, "structure": {"cell": {"a": 4.562, "c": 19.532}, "sites": [["Ag", "2a", 0, 0, 0], ["In", "4e", 0, 0, 0.3338], ["Sb", "2c", 0, 0.5, 0.25], ["Te", "4f", 0, 0.5, 0.5804]], "relaxed_in": "r²SCAN+rVV10", "starting_structure": "a calculated one, made by putting other elements into a structure from the Materials Project or the Crystallography Open Database and relaxing it with the learned potential PET-OMat"}, "ground_state": {"method": "r²SCAN+rVV10", "program": "dft", "energy_above_hull_meV_per_atom": 17, "magnetic_order": "none"}, "notes_on_the_results": {"notes": ["The undoped crystal's own electrons and holes change the coefficient by 10 μV/K or more up to 10¹⁸ per cm³ at 300 K, up to 10¹⁸ at 600 K and up to 10¹⁹ at 900 K, and the second set's often at heavier doping and lower temperature too. Those values hang on the gap, and on giving electrons and holes the same relaxation time. r²SCAN usually makes a gap too narrow. HSE06 gives these bands a gap of 0.28 eV.", "The bands have a gap of 0.01 eV, against a gap of 0.14 eV without spin–orbit coupling. A narrow gap or an overlap can change much with the method, and these results with it.", "Within 0.3 eV of their bottom, the conduction bands have minima at Γ (one valley).", "The sums count the calculated bands' states within 1.2 eV of the band edges, with BoltzTraP2's limit on the Fermi function's argument (fd._FD_XMAX) set to 60. For the second set, our script finds the mean squared velocity at each energy in bins of 0.005 meV, on up to eight randomly shifted k-meshes.", "BoltzTraP2 interpolated the bands from 365 k-points that symmetry leaves distinct, and misses further points near the edges by about 1 meV. The crystal's lattice planes lie up to 9.8 Å apart, so each k-point near a band edge was put on a line of 12 across the zone, at right angles to those planes. As a check, the sums were repeated with lines of half as many, and with a Fourier series that is smoother from one line to the next, and on a coarser mesh of the interpolated bands, each time with other random shifts. That changes the given tables of Seebeck coefficients and conductivities by 5% or less, with a coefficient's size taken as at least 86 μV/K and at most 500. Any that it changes by over 5%, or doesn't give, is null, as is an axis's coefficient wherever its conductivity is. So is any mass or power factor that rests on one, or itself changes by over 10%, or whose best doping isn't settled.", "A Seebeck coefficient is also null where the Fermi level would lie over 0.5 eV beyond the gap, which wasn't calculated.", "The highest power factor is sought among the dopings of 10¹⁷ to 10²¹ per cm³ that give the coefficient the carriers' own sign, and leave the Fermi level within 0.5 eV of the gap. At 300, 600 and 900 K it is still rising at one of those limits. At 300 and 600 K its coefficient is under 100 μV/K in size, so the carriers' own conduction of heat would leave a poor thermoelectric."]}, "run_times": {"this_property": ["r²SCAN single point, 2 runs (6 atoms): 5 s (75 k-points) and 12 s (243 k-points) on 4 vCPUs (Intel Xeon 6975P-C).", "r²SCAN single point with band energies, 3 runs (6 atoms, 100 k-points): from 8 s (bands at 3 k-points) to 18 s (bands at 65 k-points) on 4 vCPUs (Intel Xeon), summing to 43 s.", "r²SCAN+SOC single point with band energies, 3 runs (6 atoms, 100 k-points): from 17 s (bands at 30 k-points) to 26 s (bands at 87 k-points) on 16 vCPUs (AMD EPYC), summing to 66 s.", "r²SCAN+SOC single point with band energies, 2 runs (6 atoms, 100 k-points): 34 s (bands at 12 k-points) and 3.5 min (bands at 215 k-points) on 4 vCPUs.", "BoltzTraP2, band interpolation and Boltzmann transport, 4 runs (6 atoms, 8 bands): from 16 s to 32 s (both of those: 365 irreducible k-points) on 4 vCPUs (AMD EPYC), summing to 86 s.", "BoltzTraP2, band interpolation and search for valleys (6 atoms, 8 bands, 156 irreducible k-points): 8 s on 4 vCPUs (AMD EPYC).", "Together these used 44 vCPU-minutes."]}}